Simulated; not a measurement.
{"title": "On α-AlF₃(01-12) at its sixfold site, one Al atom takes 1 N₂H₄", "sort": "ligand addition", "process": "A model of a step in thermal atomic layer etching. Materials and reagents are varied systematically, so this pair needn't be a known or workable etch.", "surface": "α-AlF₃(01-12) at its sixfold site. The reacting atom is one of the top Al atoms, chosen for its bonds to F. It starts with 6 F as neighbours, of which 1 F is terminal.", "notation": "Each energy is that of its equation's right side less the left, so it's negative where energy is released. What isn't in square brackets is a gas.", "series": [{"series": "On fluorides and fluorinated surfaces, a metal atom takes 1 N₂H₄", "what_changes": "the surface", "here": "α-AlF₃(01-12) at its sixfold site"}, {"series": "On surfaces of AlF₃, a metal atom takes 1 N₂H₄", "what_changes": "the face or the site", "here": "α-AlF₃(01-12) at its sixfold site"}, {"series": "On α-AlF₃(01-12) at its sixfold site, one Al atom takes 1 of a neutral base", "what_changes": "the ligand", "here": "N₂H₄"}, {"series": "On α-AlF₃(01-12) at its sixfold site, one Al atom takes one N₂H₄ after another", "what_changes": "their number", "here": 1}], "method": {"slab": "The slab was cut from the crystal, at r²SCAN+rVV10's lattice, as a stoichiometric and nonpolar one whose ending the learned potential PET-MAD chose. Both its sides were relaxed in r²SCAN+rVV10 before its lowest atoms were held. For this record DFT relaxed all but the 56 held atoms of the slab's 192 (Al₄₈F₁₄₄), in a periodic cell of 13.87 by 13.87 Å at 88° (1.92 nm²) that is 30 Å high.", "dft": "Plane-wave PAW DFT in our DFT code, with a cutoff of 570 eV (around which the plane waves fade out), the Γ point alone, Gaussian smearing of 0.02 eV and a dipole correction. Each gas is one molecule in a box, at the same cutoff. Structures were converged on r²SCAN+rVV10's own forces, to 0.03 eV/Å unless a doubt says otherwise, by our optimiser, in which a learned potential only chooses the next point. Each energy is then a single point with a search for lower electronic states, magnetic ones included. The values in HSE06-D3(BJ), rev-vdW-DF2, RPBE and ωB97M-V are such single points on r²SCAN+rVV10's structures, and not those methods' own minima or saddles. RPBE has no dispersion term, so can put a state that dispersion binds, as it does a large adsorbed molecule, far too high.", "search": "Each changed surface was searched with the potential PET-MAD-S 1.6, learned from r²SCAN without spin, with D3(BJ) added, in 192 to 480 relaxations from random starts, short hot dynamics, ligands placed anew and hops of anions. Only forms in which every ligand is whole and bonded to the reacting atom, and no other metal atom has moved by over 1.6 Å, were counted. Those counts include a deeper search, from new starts and with more moves of anions, for the surface without its Al atom and 3 F. For the surface without its Al atom and 3 F, with its other metal atoms free to change sites, DFT also relaxed a form that was found from another start. The vacancy was also searched without the limit on moves. More starts were then made from these states' forms and their relatives' (with other ligands, or more or fewer, on this slab or a like one), and most were first relaxed and ranked with a second learned potential. Such a start led DFT to the given form of [the surface without its Al atom and 3 F, with its other metal atoms free to change sites]. This record's counts and times leave out that ranking, and the starts that weren't kept. Molecules' shapes and spins were searched with the learned potential OrbMol-v2. DFT relaxed the lowest one or few of each, and its own lowest is given. A lower form may exist.", "crystal": "The bulk crystal is AlF₃ in the space group R-3c, relaxed in r²SCAN+rVV10, with a 5×5×5 mesh of k-points."}, "known_errors": ["This sort of step hasn't been checked against measurements on surfaces.", "A search with twice the effort and another seed led DFT to a form of one of the changed surfaces over 0.1 eV lower in 11 of 46 repeated cases (by up to 1.33 eV). Those repeats were made without any deeper search. On halides, slabs with 1.5 to 2.1 times the atoms changed 12 cases' energies by 0.076 eV on average (2.1% of their mean size), and by at most 0.22. VASP, on the same structures and where it found the same total moments, changed 26 cases' energies by 0.035 eV on average (1.3% of their mean size), and by at most 0.18. A finer k-mesh changed 24 cases' energies by 0.007 eV on average (0.2% of their mean size), and by at most 0.08.", "With two or more ligands on the atom, one search alone can miss a far lower form. ", "Molecules and crystals passed our check of the changes between like cases, against measured or tabulated enthalpies, which include the vibrations that these energies lack. r²SCAN+rVV10's mean errors, with their shares of the enthalpies' mean size, were 0.17 eV (5%) for 19 sublimations of halides, 0.10 eV (9%) for 13 gaseous dimers and adducts, 0.31 eV (33%) for 9 gas reactions that each exchange two to four F for Cl (half of it from InF₃ alone) and 0.33 eV (35%) for 4 reactions that form gaseous acetylacetonates. In the first two groups its values mostly lie above the enthalpies. On r²SCAN+rVV10's structures the four shares were 4, 8, 50 and 52% in HSE06-D3(BJ); 11, 10, 39 and 46% in rev-vdW-DF2; 43, 42, 41 and 53% in RPBE; 4, 5, 35 and 24% in ωB97M-V.", "Energies are electronic ones, extrapolated to no smearing, with no zero-point, thermal or entropy terms and no spin–orbit coupling. They hold for this slab and coverage, and the slab's size wasn't varied for this case.", "These are differences between minima. No barrier was calculated, nor any decomposition of the ligands, and each gas is the one written molecule, though some would condense or form larger ones."], "values": [{"quantity": "energy to take up the last ligand", "definition": "[the starting surface] + N₂H₄ → [the surface with 1 N₂H₄ on its Al atom]", "eV": {"r²SCAN+rVV10": -2.7, "HSE06-D3(BJ)": -2.44, "rev-vdW-DF2": -2.44, "RPBE": -1.47, "ωB97M-V": -2.6}, "agreement": "The 4 methods with dispersion agree on the sign, and span 0.26 eV, or 10% of r²SCAN+rVV10's value. RPBE, without dispersion, has the same sign as r²SCAN+rVV10."}, {"quantity": "energy for the atom to leave with its ligands", "definition": "[the surface with 1 N₂H₄ on its Al atom] → [the surface without its Al atom and 3 F] + AlF₃(N₂H₄)", "eV": {"r²SCAN+rVV10": 6.53, "HSE06-D3(BJ)": 5.93, "rev-vdW-DF2": 5.53, "RPBE": 3.33, "ωB97M-V": 6.32}, "agreement": "The 4 methods with dispersion agree on the sign, and span 1.00 eV, or 15% of r²SCAN+rVV10's value. RPBE, without dispersion, has the same sign as r²SCAN+rVV10."}, {"quantity": "energy for the atom to leave as its plain halide", "definition": "[the starting surface] → [the surface without its Al atom and 3 F] + AlF₃", "eV": {"r²SCAN+rVV10": 5.76, "HSE06-D3(BJ)": 5.3, "rev-vdW-DF2": 4.82, "RPBE": 3.32, "ωB97M-V": 5.52}, "agreement": "The 4 methods with dispersion agree on the sign, and span 0.94 eV, or 16% of r²SCAN+rVV10's value. RPBE, without dispersion, has the same sign as r²SCAN+rVV10."}, {"quantity": "energy of the whole removal from this site", "definition": "[the starting surface] + N₂H₄ → [the surface without its Al atom and 3 F] + AlF₃(N₂H₄)", "eV": {"r²SCAN+rVV10": 3.84, "HSE06-D3(BJ)": 3.5, "rev-vdW-DF2": 3.09, "RPBE": 1.86, "ωB97M-V": 3.71}, "agreement": "The 4 methods with dispersion agree on the sign, and span 0.75 eV, or 20% of r²SCAN+rVV10's value. RPBE, without dispersion, has the same sign as r²SCAN+rVV10."}, {"quantity": "energy of the vacancy's healing", "definition": "[the surface without its Al atom and 3 F] → [the surface without its Al atom and 3 F, with its other metal atoms free to change sites]", "eV": {"r²SCAN+rVV10": -0.78, "HSE06-D3(BJ)": -0.61, "rev-vdW-DF2": -0.77, "RPBE": -0.86, "ωB97M-V": -0.8}, "agreement": "The 4 methods with dispersion agree on the sign, and span 0.19 eV, or 24% of r²SCAN+rVV10's value. RPBE, without dispersion, has the same sign as r²SCAN+rVV10."}, {"quantity": "energy of the whole removal from the bulk crystal", "definition": "[one Al atom's share of the bulk crystal] + N₂H₄ → AlF₃(N₂H₄)", "eV": {"r²SCAN+rVV10": 1.51, "HSE06-D3(BJ)": 1.33, "rev-vdW-DF2": 1.11, "RPBE": 0.36, "ωB97M-V": 1.45}, "agreement": "The 4 methods with dispersion agree on the sign, and span 0.40 eV, or 26% of r²SCAN+rVV10's value. RPBE, without dispersion, has the same sign as r²SCAN+rVV10."}], "notes": ["In the search for the surface with 1 N₂H₄ on its Al atom, the learned potential met a form 0.30 eV below its own lowest, in which a ligand was no longer bonded to the reacting atom, and which DFT didn't calculate. That form was passed over, so the state may be metastable.", "With 1 N₂H₄, 1 of the surface's own F has gone to a new site, and that state's energy includes this, on which the methods can differ much.", "The energies of leaving and removal are to the vacancy at the atom's own site. Adding the energy of healing gives them once its neighbours have moved."], "states": {"about": "All of these are r²SCAN+rVV10's, unless a key names another method. An atom's number is its place in the cell, and a bonded neighbour is any atom within about 1.3 times the sum of the covalent radii. A slab's gap and edges are those of the whole thin slab at its k-points, surface states and underside included, so they aren't the material's own. Where a molecule has no bound empty level, its LUMO is a state of its box. The dipole is the whole cell's, and is positive where its positive end is on top. Numbers differ from state to state. Positions are those of the reacting atom, its ligands and their bonded neighbours, or of the atoms around a vacancy, with the vacuum along +z.", "each": [{"state": "the starting surface", "formula": "Al₄₈F₁₄₄", "bonded_neighbours_Å": {"Al18": "F178 1.66, F65 1.84, F117 1.84, F105 1.85, F104 1.86, F61 1.90"}, "bonds_that_tie_it_to_the_surface_Å": {"Al18": [1.84, 1.84, 1.85, 1.86, 1.9]}, "bader_charges_e": {"Al18": 2.66}, "gap_eV": {"r²SCAN+rVV10": 6.76, "HSE06-D3(BJ)": 8.2}, "band_edges_from_the_vacuum_eV": {"r²SCAN+rVV10": {"highest_filled": -10.18, "lowest_empty": -3.42}, "HSE06-D3(BJ)": {"highest_filled": -11.37, "lowest_empty": -3.17}}, "dipole_e_Å": 0.0, "positions_Å": "Al18 10.82 0.39 14.92; F61 11.07 0.01 13.07; F65 12.62 0.09 15.10; F104 11.20 2.14 14.41; F105 9.06 0.62 14.42; F117 10.52 -1.41 15.13; F178 10.53 0.81 16.50"}, {"state": "the surface with 1 N₂H₄ on its Al atom", "formula": "Al₄₈N₂H₄F₁₄₄", "other_starts_relaxed_by_dft_lie_higher_by_eV": [0.37], "bonded_neighbours_Å": {"Al18": "F104 1.75, F105 1.80, F61 1.81, F65 1.84, F117 1.84, N193 2.07"}, "bonds_that_tie_it_to_the_surface_Å": {"Al18": [1.75, 1.8, 1.81, 1.84, 1.84]}, "ligands'_bonds_to_metal_atoms_Å": ["N₂H₄: N193–Al18 2.07, N194–Al17 2.12"], "rise_from_its_starting_place_Å": -0.28, "bader_charges_e": {"Al18": 2.64, "N193": -0.88, "sum over the ligands": 0.09}, "gap_eV": {"r²SCAN+rVV10": 6.55, "HSE06-D3(BJ)": 7.93}, "band_edges_from_the_vacuum_eV": {"r²SCAN+rVV10": {"highest_filled": -9.07, "lowest_empty": -2.51}, "HSE06-D3(BJ)": {"highest_filled": -10.24, "lowest_empty": -2.3}}, "dipole_e_Å": 1.05, "positions_Å": "Al17 7.42 0.40 14.60; Al18 10.79 0.38 14.64; F61 11.18 -0.15 12.96; F65 12.53 0.13 15.17; F104 11.21 2.03 14.24; F105 9.12 0.66 14.03; F117 10.48 -1.39 15.09; N193 9.81 0.79 16.42; N194 8.46 0.21 16.44; H195 9.74 1.81 16.46; H196 10.30 0.53 17.28; H197 8.53 -0.80 16.65; H198 7.94 0.63 17.21"}, {"state": "N₂H₄", "formula": "N₂H₄", "other_starts_relaxed_by_dft_lie_higher_by_eV": [0.12], "bader_charges_e": {"N1": -0.69}}, {"state": "the surface without its Al atom and 3 F", "formula": "Al₄₇F₁₄₁", "other_starts_relaxed_by_dft_lie_higher_by_eV": [0.15, 0.2, 0.44], "bonded_neighbours_Å": {"F102": "Al17 1.64", "F60": "Al3 1.68", "F101": "Al16 1.64", "F114": "Al28 1.64", "F64": "Al46 1.64", "Al28": "F114 1.64, F96 1.77, F78 1.77, F134 1.78, F180 1.89", "Al16": "F101 1.64, F174 1.75, F99 1.76, F98 1.80, F100 1.91", "Al35": "F90 1.72, F100 1.73, F103 1.73, F145 1.81, F176 1.81"}, "gap_eV": {"r²SCAN+rVV10": 6.41, "HSE06-D3(BJ)": 7.8}, "dipole_e_Å": 0.45, "positions_Å": "Al16 10.98 3.91 14.67; Al28 10.68 -3.07 14.68; Al35 7.49 3.81 14.68; F60 11.13 -0.07 12.99; F64 13.54 -0.17 16.00; F101 11.34 2.49 15.40; F102 8.86 0.47 15.27; F114 10.93 -2.30 16.10"}, {"state": "AlF₃(N₂H₄)", "formula": "AlN₂H₄F₃", "bonded_neighbours_Å": {"Al1": "F3 1.65, F2 1.66, F4 1.66, N5 1.97"}, "bader_charges_e": {"Al1": 2.6, "F2": -0.88, "F3": -0.88, "F4": -0.88, "N5": -0.9}, "homo_lumo_gap_eV": {"r²SCAN+rVV10": 6.58, "HSE06-D3(BJ)": 7.17}, "positions_Å": "Al1 7.82 8.70 9.10; F2 6.55 9.11 8.12; F3 7.47 8.17 10.62; F4 9.18 9.63 8.91; N5 8.43 7.10 8.13; N6 8.78 7.45 6.74; H7 7.74 6.36 8.06; H8 9.26 6.66 8.52; H9 7.94 7.91 6.38; H10 9.45 8.21 6.84"}, {"state": "AlF₃", "formula": "AlF₃", "bonded_neighbours_Å": {"Al1": "F4 1.63, F3 1.63, F2 1.63"}, "bader_charges_e": {"Al1": 2.6, "F4": -0.87}}, {"state": "the surface without its Al atom and 3 F, with its other metal atoms free to change sites", "formula": "Al₄₇F₁₄₁", "other_starts_relaxed_by_dft_lie_higher_by_eV": [0.31, 0.48, 0.61, 0.78, 0.84], "bonded_neighbours_Å": {"F64": "Al46 1.63", "Al46": "F64 1.63, F144 1.77, F167 1.80, F103 1.81, F60 1.89", "F103": "Al16 1.78, Al46 1.81", "F60": "Al3 1.78, Al46 1.89", "F115": "Al28 1.64", "Al47": "F173 1.66, F157 1.76, F78 1.77, F164 1.79, F169 1.84", "Al17": "F149 1.77, F105 1.78, F104 1.82, F143 1.90, F136 1.93, F150 1.97", "Al34": "F177 1.63, F175 1.81, F162 1.82, F180 1.83, F149 1.84"}, "gap_eV": {"r²SCAN+rVV10": 6.68, "HSE06-D3(BJ)": 8.1}, "dipole_e_Å": 0.27}]}, "run_times": ["r²SCAN+rVV10 relaxation in our DFT code, with the learned potential PET-MAD choosing the steps, 13 runs (188 to 198 atoms): 61 to 662 s each on 16 vCPUs (AMD EPYC, AMD EPYC 9755, Intel Xeon).", "r²SCAN+rVV10 single point in our DFT code, with a search for lower electronic states, 13 runs (188 to 198 atoms): 74 to 212 s each on 16 vCPUs (AMD EPYC, AMD EPYC 9755).", "search for low forms with the learned potential PET-MAD and D3(BJ), 5 runs (188 to 198 atoms): 3,196 to 5,615 s each on 16 vCPUs (AMD EPYC).", "search for low forms with the learned potential PET-MAD and D3(BJ) (192 atoms): 3,108 s on 32 vCPUs (Intel Xeon).", "rev-vdW-DF2 single point in our DFT code, with a search for lower electronic states, 4 runs (188 to 198 atoms): 55 to 153 s each on 16 vCPUs (AMD EPYC, AMD EPYC 9755, Intel Xeon 6975P-C).", "RPBE single point in our DFT code, with a search for lower electronic states, 4 runs (188 to 198 atoms): 40 to 156 s each on 16 vCPUs (AMD EPYC, AMD EPYC 9755).", "HSE06-D3(BJ) single point in our DFT code, with a search for lower electronic states (192 atoms): 16 s on one H200.", "ωB97M-V single point in our DFT code, with a search for lower electronic states (192 atoms): 45 s on one H200.", "HSE06-D3(BJ) single point in our DFT code, with a search for lower electronic states (198 atoms): 823 s on 16 vCPUs (AMD EPYC 9755).", "a run of our DFT code that needed more memory (198 atoms): 709 s on 16 vCPUs (AMD EPYC).", "ωB97M-V single point in our DFT code, with a search for lower electronic states, 3 runs (188 to 198 atoms): 45 to 51 s each on one H100.", "search for a molecule's low forms with the learned potential OrbMol-v2, 3 runs (4 to 10 atoms): 16 to 21 s each on 8 vCPUs (AMD EPYC, Intel Xeon).", "r²SCAN+rVV10 relaxation of a molecule in our DFT code, with the learned potential OrbMol-v2 choosing the steps, 4 runs (4 to 10 atoms): 13 to 35 s each on 16 vCPUs (AMD EPYC).", "r²SCAN+rVV10 single point of a molecule in our DFT code, with a search for lower electronic states, 4 runs (4 to 10 atoms): 27 to 90 s each on 8 vCPUs (AMD EPYC, Intel Xeon).", "rev-vdW-DF2 single point of a molecule in our DFT code, with a search for lower electronic states, 3 runs (4 to 10 atoms): 18 to 45 s each on 8 vCPUs (AMD EPYC).", "RPBE single point of a molecule in our DFT code, with a search for lower electronic states, 3 runs (4 to 10 atoms): 10 to 32 s each on 8 vCPUs (AMD EPYC, Intel Xeon).", "HSE06-D3(BJ) single point of a molecule in our DFT code, with a search for lower electronic states, 2 runs (4 to 6 atoms): 20 to 21 s each on 8 vCPUs (AMD EPYC).", "ωB97M-V single point of a molecule in our DFT code, with a search for lower electronic states, 2 runs (4 to 6 atoms): 63 to 74 s each on 8 vCPUs (AMD EPYC).", "HSE06-D3(BJ) single point in our DFT code, with a search for lower electronic states, 2 runs (188 atoms): 20 to 25 s each on one H100.", "HSE06-D3(BJ) single point of a molecule in our DFT code, with a search for lower electronic states (10 atoms): 10 s on one H100.", "ωB97M-V single point of a molecule in our DFT code, with a search for lower electronic states (10 atoms): 17 s on one H100.", "r²SCAN+rVV10 single point of the bulk crystal in our DFT code, with a search for lower electronic states (8 atoms): 4 s on 16 vCPUs (AMD EPYC).", "rev-vdW-DF2 single point of the bulk crystal in our DFT code, with a search for lower electronic states (8 atoms): 4 s on 16 vCPUs (AMD EPYC).", "RPBE single point of the bulk crystal in our DFT code, with a search for lower electronic states (8 atoms): 3 s on 16 vCPUs (AMD EPYC).", "HSE06-D3(BJ) single point of the bulk crystal in our DFT code, with a search for lower electronic states (8 atoms): 42 s on 16 vCPUs (AMD EPYC).", "ωB97M-V single point of the bulk crystal in our DFT code, with a search for lower electronic states (8 atoms): 23 s on one H200."]}